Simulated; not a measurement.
{"formula": "Hg(HF2)2", "space_group": "Fddd", "property": "orbital make-up of the electronic states", "method": {"name": "r²SCAN, with Löwdin's projections of the states", "program": "our DFT code", "known_error": "In our tests on 61 crystals, our DFT code and VASP agreed within 0.05 eV on a centre and 1 point on a share nine times in ten, but another choice of orbitals often changes a share by 10 to 60% of itself, and typically moves a centre by 0.1 eV, or by 0.3 for an early metal's d and 0.7 for a metal's p."}, "notes": ["Our DFT code projects the states on free atoms' orbitals, made orthogonal by Löwdin's method, and our own script averages over energy, so counts and shares are approximate.", "A shell's centre is the mean energy of the middle 80% of its filled states, over all its element's atoms, and its marks are the means around their 10% and 90% points. Its count includes its share of the bonds, so a formally empty shell has one too.", "What a shell has below the lowest energy that is counted, as in the 2s bands of N, O and F, is left out, so its count can be short.", "Energies are from the valence-band top, and states are counted down to −12 eV, or −17 for Hg 5d. A shell may have gaps between its marks, so its centre is a mean and needn't be a level. Weight in a distant band can pull a mark far out, and the centre too.", "The shares of the highest filled and the lowest empty state are means over any states that are degenerate with them. Those within 0.3 eV can differ, since a flatter band nearby can outweigh that state.", "These states are calculated without spin–orbit coupling, which would split Hg 5d.", "The remaining notes are on the crystal's structure and ground state.", "The gap of a halide in r²SCAN is typically 25 to 35% too narrow, by our tests.", "With spin–orbit coupling a gap in r²SCAN is usually too narrow, so it needn't be nearer the real one than the gap without."], "caution": "Some of these results are doubtful; see the notes after them.", "structure": {"origin_choice": 2, "cell": {"a": 5.579, "b": 10.322, "c": 10.62}, "sites": [["Hg", "8a", 0.125, 0.125, 0.125], ["H", "16g", 0.125, 0.125, 0.5042], ["F", "32h", 0.0319, 0.3048, 0.9929]], "relaxed_in": "r²SCAN", "starting_structure": "a calculated one, made by putting other elements into a structure from the Materials Project or the Crystallography Open Database and relaxing it with the learned potential PET-OMat"}, "values": {"filled_shells": {"Hg 5d": {"electrons_per_atom": 9.9, "centre_eV": -2.79, "lower_mark_eV": -4.1, "upper_mark_eV": -0.4}, "H 1s": {"electrons_per_atom": 0.3, "centre_eV": -5.85, "lower_mark_eV": -6.4, "upper_mark_eV": -3.4}, "F 2p": {"electrons_per_atom": 5.7, "centre_eV": -2.04, "lower_mark_eV": -5.4, "upper_mark_eV": -0.4}}, "shares_within_0.3_eV_of_the_valence_band_top_percent": {"F 2p": 68, "Hg 5d": 31, "the rest": 1}, "shares_within_0.3_eV_of_the_conduction_band_bottom_percent": {"H 1s": 8, "F 2p": 6, "the rest": 86}, "shares_of_the_highest_filled_state_percent": {"F 2p": 68, "Hg 5d": 31}, "shares_of_the_lowest_empty_state_percent": {"H 1s": 8, "F 2p": 3, "the rest": 89}}, "ground_state": {"method": "r²SCAN", "program": "our DFT code", "energy_above_hull_meV_per_atom": 0, "magnetic_order": "none"}, "notes_on_the_results": {"notes": ["The rest of the states lies in shells that aren't named, such as most elements' outer s, or in no orbital, as between the atoms. At the conduction-band bottom it is so large that the named shells are a poor description. Most metals' empty p shells aren't projected on, so their neighbours' counts and shares take in part of that weight.", "The remaining notes are on the crystal's structure and ground state.", "Learned potentials relaxed some other structures of this formula and put them higher, and DFT didn't calculate them, so one may still be lower."]}, "run_times": {"this_property": ["Our DFT code, r²SCAN single point with density of states (14 atoms, 6×6×6 k-mesh, 13×13×13 k-mesh for the density of states): 15 s on 16 vCPUs (AMD EPYC)."]}}